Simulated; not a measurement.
{"formula": "LaPdO3", "space_group": "Pnma", "property": "surface energy and work function", "of": {"face": "(1 0 0)", "termination": "2 O, with La at 0.83 Å beneath it as cut"}, "method": {"name": "r²SCAN on a slab", "program": "dft", "known_error": "In our r²SCAN tests, work functions were 0.2 eV too low on average and up to 0.7 (37 faces of 16 crystals), and five elements' mean surface energies within 21% of measurement; compounds' are untested."}, "notes": ["The surface stress is rough: in our test on one face of a metal, it went from 0.8 to 1.9 N/m with the mesh and the thickness.", "The cut breaks 13.6 La–O (2.48 to 2.64 Å) and 9.1 Pd–O (2.12 Å) bonds per nm², for the two new faces together.", "The slab is bare and stoichiometric. A learned potential (PET-OMat) chose its cut and starting positions, from which r²SCAN relaxed it. A reconstruction may have been missed, and no other thickness was tried."], "values": {"surface_energy_J_per_m2": 0.87, "work_function_eV": 5.32, "tensile_surface_stress_averaged_over_directions_N_per_m": 1.6, "outer_atoms_move_out_from_slab_middle_A": {"O": -0.27}}, "structure": {"cell": {"a": 5.919, "b": 7.805, "c": 5.632}, "sites": [["La", "4c", 0.0633, 0.25, 0.4833], ["Pd", "4a", 0, 0, 0], ["O", "4c", 0.467, 0.25, 0.6017], ["O", "8d", 0.2031, 0.5482, 0.6996]], "relaxed_in": "r²SCAN", "starting_structure": "a measured one from the Crystallography Open Database", "slab": {"atoms": 40, "thickness_A": 11.8, "surface_cell": {"a": 5.63, "b": 7.81, "gamma": 90.0}}}, "ground_state": {"method": "r²SCAN", "program": "dft", "energy_above_hull_meV_per_atom": 41, "magnetic_order": "none"}, "notes_on_the_results": {"notes": ["The slab has a gap of 0.14 eV, at whose middle the Fermi level is taken."]}, "run_times": {"this_property": ["The learned potential PET-OMat, first guess at the structure, which DFT may not use (20 atoms): 10 s on 4 vCPUs (AMD EPYC).", "The learned potential PET-OMat, screening and relaxations of candidate slabs, 4 runs: from 82 s (at most 112 atoms, 1 face) to 6.9 min (at most 112 atoms, 12 faces) on 16 vCPUs, summing to 13 min.", "r²SCAN relaxation in a fixed cell, 4 runs (cell with vacuum): from 44 s (40 atoms, 35 k-points, 6 steps) to 3.9 min (80 atoms, 28 k-points, 9 steps) on 16 vCPUs (AMD EPYC), summing to 6.9 min.", "r²SCAN single point, 8 runs: from 25 s (20 atoms, 840 k-points) to 3.5 min (80 atoms, 50 k-points, cell with vacuum) on 16 vCPUs (AMD EPYC), summing to 8.8 min.", "r²SCAN single point with band energies, 2 runs (40 atoms, 70 k-points, bands at 22 k-points, cell with vacuum): 69 to 75 s each on 16 vCPUs.", "Together these used 8.2 vCPU-hours.", "These runs were for 4 cuts of its faces together."]}}